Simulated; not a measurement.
{"formula": "Bi7Ta3O18", "space_group": "P1", "property": "surface energy and band edges", "of": {"face": "(0 1 0)", "terminations": ["O, with BiO at 0.42 Å beneath it as cut", "O, with TaO at 0.28 Å beneath it as cut"]}, "method": {"name": "r²SCAN on a slab", "program": "dft"}, "notes": ["The cut isn't flat, but goes round some atoms.", "The cut breaks 12.6 Bi–O (2.17 to 2.65 Å) and 3.6 Ta–O (1.98 to 2.02 Å) bonds per nm², for the two new faces together.", "The slab's two sides differ, so its energy and stress are their means, and any pair of numbers is in the order of the terminations.", "The slab is bare and stoichiometric. A learned potential (PET-OMat) chose its cut and starting positions, from which r²SCAN relaxed it, with its middle held.", "The values leave out spin–orbit coupling.", "The remaining notes are on the crystal's structure and ground state.", "With spin–orbit coupling a gap in r²SCAN is usually too narrow, so it needn't be nearer the real one than the gap without."], "caution": "Some of these results are doubtful; see the notes after them.", "values": {"mean_surface_energy_J_per_m2": null, "ionisation_energy_eV": null, "electron_affinity_eV": null}, "structure": {"cell": {"a": 6.655, "b": 7.613, "c": 16.687, "alpha": 103.15, "beta": 94.23, "gamma": 90.06}, "sites": [["Bi", "1a", 0, 0, 0], ["Bi", "1a", 0.0025, 0.4811, 0.9764], ["Bi", "1a", 0.132, 0.0336, 0.5845], ["Bi", "1a", 0.1297, 0.5413, 0.6197], ["Bi", "1a", 0.2998, 0.9045, 0.7992], ["Bi", "1a", 0.3573, 0.3889, 0.7959], ["Bi", "1a", 0.4681, 0.7556, 0.016], ["Bi", "1a", 0.4751, 0.2534, 0.0173], ["Bi", "1a", 0.6162, 0.8046, 0.616], ["Bi", "1a", 0.6292, 0.2927, 0.5884], ["Bi", "1a", 0.669, 0.0984, 0.2009], ["Bi", "1a", 0.7206, 0.5939, 0.1897], ["Bi", "1a", 0.9013, 0.7033, 0.4116], ["Bi", "1a", 0.9587, 0.2159, 0.4048], ["Ta", "1a", 0.1915, 0.8427, 0.188], ["Ta", "1a", 0.1952, 0.341, 0.1902], ["Ta", "1a", 0.418, 0.4611, 0.4167], ["Ta", "1a", 0.4237, 0.9566, 0.4119], ["Ta", "1a", 0.828, 0.6462, 0.7936], ["Ta", "1a", 0.8334, 0.1417, 0.7908], ["O", "1a", 0.1228, 0.579, 0.7598], ["O", "1a", 0.1276, 0.1781, 0.7781], ["O", "1a", 0.1179, 0.505, 0.434], ["O", "1a", 0.1239, 0.9272, 0.4443], ["O", "1a", 0.1348, 0.5978, 0.2007], ["O", "1a", 0.1625, 0.3143, 0.0606], ["O", "1a", 0.1655, 0.739, 0.0616], ["O", "1a", 0.2421, 0.0777, 0.1605], ["O", "1a", 0.2882, 0.8222, 0.6656], ["O", "1a", 0.303, 0.9275, 0.2993], ["O", "1a", 0.3086, 0.9812, 0.9652], ["O", "1a", 0.3179, 0.3677, 0.2978], ["O", "1a", 0.316, 0.4717, 0.9347], ["O", "1a", 0.333, 0.3243, 0.6473], ["O", "1a", 0.3575, 0.2192, 0.4375], ["O", "1a", 0.4568, 0.9779, 0.5372], ["O", "1a", 0.4601, 0.563, 0.5369], ["O", "1a", 0.4711, 0.6983, 0.3952], ["O", "1a", 0.4912, 0.3664, 0.156], ["O", "1a", 0.4913, 0.7872, 0.1577], ["O", "1a", 0.5472, 0.1005, 0.8026], ["O", "1a", 0.553, 0.7032, 0.8035], ["O", "1a", 0.6449, 0.0378, 0.0725], ["O", "1a", 0.6947, 0.0068, 0.4012], ["O", "1a", 0.6992, 0.4034, 0.4058], ["O", "1a", 0.7378, 0.5294, 0.0644], ["O", "1a", 0.7766, 0.5397, 0.6687], ["O", "1a", 0.7744, 0.1382, 0.6723], ["O", "1a", 0.798, 0.41, 0.8208], ["O", "1a", 0.8812, 0.7813, 0.5385], ["O", "1a", 0.8872, 0.8817, 0.764], ["O", "1a", 0.9038, 0.1604, 0.912], ["O", "1a", 0.9113, 0.8939, 0.197], ["O", "1a", 0.9153, 0.2987, 0.2016], ["O", "1a", 0.9311, 0.7474, 0.9066], ["O", "1a", 0.9693, 0.2572, 0.533]], "relaxed_in": "r²SCAN", "starting_structure": "a measured one from the Crystallography Open Database", "slab": {"atoms": 168, "thickness_A": 22.2, "surface_cell": {"a": 6.66, "b": 16.69, "gamma": 85.8}}}, "ground_state": {"method": "r²SCAN", "program": "dft", "energy_above_hull_meV_per_atom": 3, "magnetic_order": "none"}, "notes_on_the_results": {"notes": ["More than 3.5 Å below the face, neighbouring atoms move 0.9 Å against each other as the slab relaxes, so it may no longer be a piece of this crystal. So its figures are unreliable, and none is given as a value.", "The remaining notes are on the crystal's structure and ground state.", "The ground state's band edges weren't searched for again with spin–orbit coupling, so its gap with that may be too wide.", "Without spin–orbit coupling, a wide gap in r²SCAN of an oxide of Bi is typically within about 10% of the measured edge of absorption."], "on_the_method": {"known_error": "None applies, since it gives no value."}}, "run_times": {"this_property": ["The learned potential PET-OMat, first guess at the structure, which DFT may not use (56 atoms): 16 s on 4 vCPUs (Intel Xeon).", "The learned potential PET-OMat, screening and relaxations of candidate slabs, 6 runs: from 3.8 min (at most 128 atoms, 1 face) to 25 min (at most 128 atoms, 9 faces) on 16 vCPUs, summing to 53 min.", "r²SCAN single point, 32 runs: from 24 s (56 atoms, 32 k-points) to 23 min (168 atoms, 32 k-points, cell with vacuum) on 16 vCPUs, summing to 4.4 h.", "r²SCAN single point, 2 runs (56 atoms, 24 k-points): 2.2 to 3.5 min each on 4 vCPUs (Intel Xeon).", "r²SCAN relaxation in a fixed cell, 2 runs (3 k-points, cell with vacuum): 4.0 min (112 atoms, 10 steps) and 9.8 min (168 atoms, 20 steps) on 16 vCPUs (Intel Xeon).", "r²SCAN single point with band energies, 3 runs: from 19 s (56 atoms, 9 k-points, bands at 1 k-point) to 6.6 min (168 atoms, 8 k-points, bands at 17 k-points, cell with vacuum) on 16 vCPUs, summing to 7.4 min.", "HSE06 single point with band energies (56 atoms, 9 k-points, bands at 3 k-points): 2.2 min on 32 vCPUs (Intel Xeon).", "Together these used 92 vCPU-hours.", "These runs were for 11 cuts of its faces together."]}}